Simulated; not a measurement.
{"material": "amorphous La₀.₇Ta₀.₃O₁.₈ on InP", "family": "amorphous insulators on silicon, germanium and other cubic channels", "design": {"channel": "InP", "host": "La", "guest": "Ta", "share": 0.3, "nitrogen": 0}, "what": "one cell of amorphous La₀.₇Ta₀.₃O₁.₈", "formula": "La24Ta10O61", "method": "Quenched from the melt with the learned potential PET-MAD, which also gave the vibrations, and relaxed with its cell in r²SCAN (our DFT code). The gap with vibrations is from one snapshot, so its difference from the gap at rest is noisy. A gap is at Γ. It passes over one filled level for every 20 anions, and up to as many empty ones that are spread over fewer than ten atoms. The optical permittivity is from r²SCAN in VASP.", "check_against_measurements": {"summary": "This method failed its check, against internal photoemission from one group on 12 channels and photoemission from seven groups on silicon. Between channels, a change in the insulator's conduction edge over the channel's valence edge was 0.68 eV off (root mean square), where 0.5 was allowed and predicting no change gives 0.70. A change of insulator was 0.69 eV off for electrons, against 0.64, and 0.87 for holes, against 0.92. Without silica, both were about twice as far off as predicting no change. Against internal photoemission, the conduction edges of insulators other than silica lay 0.5 eV too low on silicon, on average, and 0.5 eV too high on germanium. Barriers for holes were 0.7 eV too high on average, and Al₂O₃'s and HfO₂'s on silicon 0.9 to 2.3 eV too high. Nine of the alloy channels weren't compared, SiGe among them. The channel's gap, which the barrier for electrons subtracts, is unchecked, as are the density, the permittivity and the bonds.", "properties": {}}, "caveats": ["By our own rule, a cell is partly crystallised if its cations' strongest Bragg peak is over half a perfect crystal's. Glassy ones have 0.15 to 0.4 of it, and some lie between.", "The hybrid's gaps of these glasses can miss those of real films by about 2 eV either way. Silica's is 9.9 eV against a measured 8.9 (Afanas'ev and Stesmans, 2000)."], "quench_ps": 14.1, "partly_crystallised": false, "density_g_cm3": 6.709, "optical_permittivity_zz": 4.052, "gap_ev": {"r2scan": 4.197, "hse06": 5.253, "dielectric_dependent_pbe0": 5.975, "dielectric_dependent_pbe0_with_vibrations": 5.596}, "cations": {"La": {"anions_around": 6.917, "median_bond_angstrom": 2.501}, "Ta": {"anions_around": 5.7, "median_bond_angstrom": 1.973}}, "largest_force_left_ev_angstrom": 0.054, "structure_from_learned_potential": {"lattice_angstrom": [[11.552, 0.0, 0.0], [0.0, 11.552, 0.0], [0.0, 0.0, 11.552]], "sites_fractional": [["O", 0.9205, 0.4226, 0.9484], ["La", 0.0953, 0.892, 0.9291], ["O", 0.491, 0.6821, 0.0028], ["O", 0.7072, 0.8061, 0.8884], ["La", 0.7789, 0.3309, 0.8217], ["La", 0.6079, 0.5985, 0.8609], ["O", 0.0587, 0.9841, 0.7439], ["O", 0.854, 0.215, 0.643], ["O", 0.2023, 0.7652, 0.3054], ["O", 0.8193, 0.6313, 0.9897], ["La", 0.7913, 0.4573, 0.1226], ["O", 0.4489, 0.5, 0.7919], ["Ta", 0.9223, 0.0912, 0.727], ["O", 0.6191, 0.4557, 0.221], ["Ta", 0.7769, 0.7978, 0.0404], ["La", 0.0831, 0.2719, 0.9724], ["La", 0.9542, 0.2524, 0.4518], ["O", 0.7956, 0.6097, 0.7432], ["La", 0.4477, 0.3076, 0.8754], ["O", 0.0817, 0.5976, 0.9965], ["Ta", 0.9559, 0.5955, 0.8994], ["La", 0.101, 0.9409, 0.2312], ["O", 0.2806, 0.7788, 0.8786], ["O", 0.9937, 0.8623, 0.3956], ["O", 0.7993, 0.9883, 0.7207], ["O", 0.8759, 0.1443, 0.8772], ["O", 0.694, 0.4127, 0.6501], ["O", 0.9645, 0.0393, 0.5464], ["O", 0.3086, 0.4837, 0.2634], ["O", 0.7075, 0.7292, 0.1748], ["La", 0.3952, 0.8784, 0.7339], ["O", 0.5274, 0.723, 0.6881], ["O", 0.3706, 0.2394, 0.2546], ["O", 0.7131, 0.949, 0.0654], ["O", 0.7555, 0.11, 0.4179], ["O", 0.0021, 0.5155, 0.7521], ["O", 0.9687, 0.0923, 0.3127], ["O", 0.4567, 0.9176, 0.9458], ["Ta", 0.3697, 0.7992, 0.0319], ["La", 0.4089, 0.6024, 0.5755], ["La", 0.713, 0.8095, 0.6726], ["La", 0.8598, 0.0862, 0.1255], ["O", 0.9889, 0.7401, 0.8328], ["O", 0.254, 0.0093, 0.6091], ["O", 0.1478, 0.2515, 0.5], ["Ta", 0.8657, 0.9895, 0.4138], ["O", 0.2892, 0.6609, 0.0878], ["La", 0.8527, 0.715, 0.3433], ["Ta", 0.2074, 0.1119, 0.7268], ["O", 0.6192, 0.2083, 0.7811], ["O", 0.2383, 0.9047, 0.0756], ["O", 0.2057, 0.3835, 0.8585], ["O", 0.7861, 0.2616, 0.1619], ["O", 0.459, 0.9406, 0.4211], ["O", 0.1373, 0.3834, 0.1426], ["La", 0.4772, 0.5883, 0.1986], ["La", 0.385, 0.0716, 0.1048], ["O", 0.9345, 0.5766, 0.2444], ["O", 0.5149, 0.2064, 0.47], ["O", 0.7683, 0.5996, 0.5042], ["La", 0.6288, 0.0293, 0.8937], ["O", 0.8199, 0.9239, 0.2667], ["O", 0.9686, 0.7021, 0.5659], ["O", 0.9314, 0.8413, 0.0648], ["O", 0.2513, 0.9864, 0.345], ["La", 0.0972, 0.8643, 0.5653], ["Ta", 0.3427, 0.8291, 0.3793], ["O", 0.9619, 0.443, 0.541], ["O", 0.2767, 0.2315, 0.0379], ["O", 0.5577, 0.0776, 0.2166], ["O", 0.395, 0.4327, 0.0509], ["O", 0.6542, 0.423, 0.9416], ["Ta", 0.9064, 0.5705, 0.6258], ["O", 0.7599, 0.8741, 0.4816], ["La", 0.6034, 0.2574, 0.286], ["O", 0.2631, 0.041, 0.8547], ["Ta", 0.2993, 0.3529, 0.1569], ["O", 0.0703, 0.2059, 0.7544], ["O", 0.4439, 0.6992, 0.3767], ["O", 0.4289, 0.8414, 0.189], ["O", 0.5296, 0.4741, 0.4654], ["La", 0.3265, 0.1484, 0.4477], ["La", 0.1376, 0.591, 0.2028], ["Ta", 0.6827, 0.4574, 0.5002], ["La", 0.6066, 0.9092, 0.2816], ["O", 0.2961, 0.7913, 0.5354], ["La", 0.154, 0.3908, 0.6593], ["O", 0.0473, 0.0697, 0.0567], ["O", 0.3137, 0.2285, 0.6947], ["O", 0.5663, 0.9661, 0.7031], ["O", 0.7569, 0.3482, 0.4117], ["La", 0.64, 0.133, 0.5958], ["O", 0.5091, 0.1574, 0.9857], ["La", 0.2792, 0.5649, 0.8888], ["O", 0.2448, 0.5632, 0.669]]}, "structure_after_r2scan": {"lattice_angstrom": [[11.408, 0.007, -0.128], [0.007, 12.017, 0.142], [-0.128, 0.142, 11.051]], "sites_fractional": [["O", 0.9131, 0.4351, 0.9522], ["La", 0.0995, 0.8944, 0.9236], ["O", 0.4927, 0.6842, 0.0052], ["O", 0.708, 0.8102, 0.8972], ["La", 0.7626, 0.341, 0.8222], ["La", 0.614, 0.6084, 0.8667], ["O", 0.0568, 0.0079, 0.7499], ["O", 0.8399, 0.2325, 0.6593], ["O", 0.195, 0.7561, 0.3232], ["O", 0.8273, 0.6414, 0.9902], ["La", 0.8052, 0.4635, 0.1306], ["O", 0.4469, 0.5115, 0.7861], ["Ta", 0.9186, 0.1129, 0.7415], ["O", 0.6323, 0.4593, 0.2809], ["Ta", 0.7903, 0.8067, 0.0472], ["La", 0.0737, 0.2997, 0.9581], ["La", 0.9364, 0.2531, 0.4282], ["O", 0.8017, 0.6276, 0.7467], ["La", 0.4278, 0.3139, 0.8621], ["O", 0.0812, 0.5909, 0.9844], ["Ta", 0.9491, 0.5995, 0.8817], ["La", 0.101, 0.9219, 0.2447], ["O", 0.2891, 0.7848, 0.8684], ["O", 0.0076, 0.8719, 0.4496], ["O", 0.8015, 0.0054, 0.7595], ["O", 0.8809, 0.1765, 0.8989], ["O", 0.7249, 0.445, 0.6327], ["O", 0.9187, 0.0718, 0.5569], ["O", 0.3111, 0.4766, 0.2681], ["O", 0.7114, 0.7398, 0.1797], ["La", 0.4039, 0.8895, 0.7135], ["O", 0.5388, 0.7341, 0.6946], ["O", 0.3662, 0.2368, 0.2463], ["O", 0.7387, 0.9592, 0.0662], ["O", 0.7446, 0.0789, 0.3635], ["O", 0.9764, 0.4975, 0.7418], ["O", 0.9871, 0.0836, 0.3229], ["O", 0.4626, 0.9235, 0.9606], ["Ta", 0.3762, 0.8021, 0.0313], ["La", 0.4145, 0.6064, 0.5871], ["La", 0.7224, 0.8259, 0.6823], ["La", 0.8806, 0.097, 0.1304], ["O", 0.0165, 0.7312, 0.8021], ["O", 0.259, 0.019, 0.6062], ["O", 0.1371, 0.2581, 0.4816], ["Ta", 0.8829, 0.9813, 0.4214], ["O", 0.2903, 0.6626, 0.0895], ["La", 0.8628, 0.7159, 0.3515], ["Ta", 0.2037, 0.1118, 0.7264], ["O", 0.6073, 0.2221, 0.7699], ["O", 0.2428, 0.8936, 0.0779], ["O", 0.203, 0.4021, 0.8432], ["O", 0.8295, 0.2757, 0.1992], ["O", 0.4844, 0.9028, 0.4373], ["O", 0.1329, 0.3875, 0.1441], ["La", 0.4709, 0.5886, 0.2027], ["La", 0.3566, 0.0764, 0.0893], ["O", 0.939, 0.5791, 0.2427], ["O", 0.5051, 0.1765, 0.4535], ["O", 0.7457, 0.585, 0.4651], ["La", 0.6222, 0.0438, 0.9036], ["O", 0.8671, 0.9051, 0.2613], ["O", 0.9454, 0.666, 0.5438], ["O", 0.9543, 0.8259, 0.054], ["O", 0.2804, 0.9751, 0.3248], ["La", 0.1117, 0.7587, 0.6025], ["Ta", 0.3553, 0.8227, 0.3757], ["O", 0.9525, 0.4312, 0.522], ["O", 0.2668, 0.2474, 0.0224], ["O", 0.5377, 0.0621, 0.2], ["O", 0.3933, 0.4371, 0.0478], ["O", 0.6599, 0.4389, 0.9658], ["Ta", 0.8658, 0.5388, 0.608], ["O", 0.7633, 0.8752, 0.4793], ["La", 0.6, 0.224, 0.2721], ["O", 0.2729, 0.047, 0.8603], ["Ta", 0.2963, 0.356, 0.1545], ["O", 0.0699, 0.2176, 0.7505], ["O", 0.4333, 0.6771, 0.3833], ["O", 0.4342, 0.8197, 0.2031], ["O", 0.5034, 0.4497, 0.5], ["La", 0.3087, 0.1483, 0.4401], ["La", 0.1386, 0.5884, 0.2044], ["Ta", 0.6552, 0.4463, 0.4569], ["La", 0.6235, 0.9148, 0.2837], ["O", 0.3092, 0.7906, 0.5459], ["La", 0.1437, 0.3948, 0.6382], ["O", 0.0602, 0.0522, 0.0652], ["O", 0.302, 0.2346, 0.6896], ["O", 0.5752, 0.978, 0.7046], ["O", 0.7145, 0.3013, 0.4452], ["La", 0.6505, 0.1372, 0.5868], ["O", 0.4998, 0.1734, 0.9855], ["La", 0.2754, 0.5764, 0.8877], ["O", 0.2185, 0.5863, 0.6487]]}, "run_times": ["r²SCAN and HSE06 on the channel's crystal in our DFT code (8 atoms): 28 s on 16 vCPUs (AMD EPYC).", "melt, quench and vibrations of the glass with PET-MAD, 6 runs (95 atoms): 2,157 to 3,503 s each on 4 vCPUs (AMD EPYC).", "r²SCAN relaxation of the glass in our DFT code, 6 runs (95 atoms): 153 to 1,189 s each on 16 vCPUs (AMD EPYC, Intel Xeon).", "levels of the glass in our DFT code, once with HSE06 and twice with dielectric-dependent PBE0, 6 runs (95 atoms): 379 to 467 s each on 16 vCPUs (AMD EPYC, Intel Xeon).", "melt and quench of the insulator on the channel with PET-MAD, 10 runs (229 atoms): 446 to 1,951 s each on 16 vCPUs (AMD EPYC, Intel Xeon).", "r²SCAN relaxation of the stack in our DFT code, 10 runs (229 atoms): 305 to 992 s each on 16 vCPUs (AMD EPYC, Intel Xeon)."]}